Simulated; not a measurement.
{"material": "amorphous Ta₆₃Hf₃₇ oxide", "family": "amorphous high-κ oxides", "design": {"base": "Ta", "second": "Hf", "second_percent": 37, "third": null, "third_percent": 0, "fourth": null, "fourth_percent": 0, "nitrogen": 0}, "nominal_atomic_percent": {"Hf": 11.16, "O": 69.83, "Ta": 19.0}, "method": "One cell of this glass, which learned potentials quenched from the melt and DFT then relaxed. One cell's values scatter about the glass's. Springs kept the hot anions from pairing. So fast a quench leaves more disorder than a real glass has, and the composition may really crystallise or unmix. VASP then calculated the cells in r²SCAN+rVV10 at one k-point, without spin. A cell counts as relaxed if no force is over 0.15 eV/Å. A learned potential proposes how the ions follow a strain or a field, and directions in which it slides are pinned. That can leave one cell's modulus a fifth too high. The moduli are Voigt's averages, an upper bound. Neighbours are counted within 1.32 times the cation's usual distance to its three nearest anions, and their means are over the cations. The mean bond length averages each kind of bond's median. The formation energy is from the elements' crystals and molecules, whose runs had their own cutoff and k-meshes, with no correction. The electrons' responses are plain r²SCAN's. The spectrum is of independent electrons on a finer mesh, with the empty bands raised by HSE06's shift. Tauc's line is fitted where α is 30,000 to 200,000 per cm, and no gap is given where it ends well below the cells' lowest transitions. The index is at 633 nm, from ε∞ in a finite field, with that spectrum's dispersion.", "check_against_measurements": {"summary": "Against measurements on dense films and bulk glasses of oxides and oxynitrides, this method's mean error, and its root-mean-square error in a change, were: density 1% low and 5% (45 cases); Young's modulus 18% low and 21% (29 cases); index 1% high and 3% (34 cases); dielectric constant κ 3% low and 37% (76 cases); Tauc gap 13% low and 23% (31 cases, and 1 with no value). Over amorphous materials of all sorts, they were 1% high and 2% for 50 bond lengths, and 1% high and 13% for 53 coordination numbers. No formation energy or thermal conductivity was compared.", "properties": {"density": {"bar": "met", "least_change_taken_as_resolved": "12%"}, "Young's modulus": {"bar": "missed, with an error in a change of 21% (23% among films), against a bar of 11% and 64% for predicting no change", "least_change_taken_as_resolved": "26%"}, "refractive index": {"bar": "missed, with an error in a change of 4.1% among films, against a bar of 3.5% and 19% for predicting no change", "least_change_taken_as_resolved": "7%"}, "dielectric constant κ": {"bar": "missed, with an error in a change of 37% (45% among films), against a bar of 15% and 90% for predicting no change", "least_change_taken_as_resolved": "57%"}, "Tauc gap": {"bar": "missed, with an error in a change of 23%, against a bar of 9% and 39% for predicting no change", "least_change_taken_as_resolved": "26%"}, "mean bond length": {"bar": "missed, with an error in a change of 2.7% among films, against a bar of 2% and 22% for predicting no change", "least_change_taken_as_resolved": "4%"}, "mean coordination number": {"bar": "missed, with an error in a change of 13% (15% among films), against a bar of 10% and 69% for predicting no change", "least_change_taken_as_resolved": "17%"}}}, "atoms_in_the_cell": {"Hf": 11, "O": 67, "Ta": 18}, "density_g_per_cm3": 8.259, "youngs_modulus_gpa": 116.793, "mean_coordination": 5.897, "mean_bond_length_angstrom": 2.02, "formation_energy_ev_per_atom": -3.255, "bulk_modulus_gpa": 97.017, "shear_modulus_gpa": 44.942, "failures": [], "structure_from_the_learned_potential": {"cubic_cell_side_angstrom": 10.84, "positions_angstrom": {"Hf": [[5.349, 0.913, 1.692], [6.151, 1.64, 8.906], [7.785, 3.008, 0.93], [7.38, 3.25, 3.982], [1.932, 9.53, 0.959], [7.477, 9.489, 7.952], [9.926, 10.741, 10.824], [1.299, 4.864, 8.655], [2.2, 8.694, 8.425], [5.276, 8.709, 10.142], [6.102, 5.99, 1.28]], "O": [[2.335, 0.513, 0.113], [6.843, 7.132, 5.541], [3.962, 7.828, 8.155], [7.082, 9.632, 3.643], [0.836, 7.875, 1.552], [10.463, 1.967, 6.837], [9.064, 8.156, 2.465], [4.139, 1.757, 9.327], [6.84, 9.73, 6.043], [1.025, 4.553, 6.509], [0.132, 0.941, 9.286], [9.395, 0.303, 3.584], [6.187, 1.947, 0.084], [5.311, 2.678, 4.446], [6.928, 1.806, 2.481], [6.993, 7.76, 0.401], [2.516, 10.797, 4.64], [9.242, 6.524, 9.797], [3.256, 5.112, 8.86], [4.124, 7.317, 4.103], [5.944, 10.433, 9.051], [5.086, 0.214, 3.679], [6.583, 5.417, 8.499], [0.615, 2.529, 1.403], [4.613, 5.548, 6.696], [3.601, 1.779, 2.362], [0.811, 2.217, 4.333], [1.062, 4.947, 10.63], [10.144, 3.842, 8.815], [9.244, 2.766, 2.62], [3.137, 2.358, 5.885], [9.475, 10.157, 5.994], [1.752, 4.723, 2.427], [10.244, 5.675, 2.513], [4.365, 5.493, 2.002], [0.418, 9.046, 4.256], [6.399, 7.993, 8.594], [9.047, 1.685, 10.62], [4.349, 9.192, 5.472], [4.929, 6.656, 10.447], [2.917, 9.228, 2.63], [6.3, 7.47, 2.824], [6.637, 4.548, 5.436], [1.77, 2.786, 8.197], [8.062, 0.759, 8.094], [7.752, 1.712, 5.312], [8.862, 9.422, 9.594], [1.708, 6.985, 3.908], [0.912, 6.922, 8.587], [8.298, 10.413, 1.134], [8.798, 5.303, 7.352], [2.6, 10.625, 8.085], [9.073, 8.001, 7.408], [7.031, 4.458, 2.388], [9.784, 7.074, 5.106], [5.478, 2.753, 7.351], [5.613, 9.857, 1.051], [3.197, 8.886, 10.331], [9.314, 4.267, 0.321], [0.261, 9.285, 7.791], [6.953, 4.69, 10.783], [3.454, 4.509, 4.665], [0.269, 10.804, 1.661], [0.493, 9.139, 10.221], [1.796, 8.338, 6.249], [8.949, 4.459, 4.641], [7.784, 3.036, 8.943]], "Ta": [[5.817, 8.33, 4.598], [10.105, 8.019, 9.074], [2.705, 8.798, 4.504], [1.229, 2.785, 6.21], [3.73, 1.336, 4.166], [7.477, 8.913, 1.817], [8.311, 5.8, 5.698], [10.629, 8.634, 6.029], [10.739, 7.39, 3.025], [9.542, 2.015, 8.56], [10.667, 1.532, 2.862], [3.073, 5.663, 3.33], [4.806, 6.153, 8.513], [8.088, 10.822, 4.906], [8.256, 4.913, 9.278], [0.175, 4.368, 1.278], [2.407, 1.205, 9.232], [4.877, 3.829, 5.974]]}}, "structure_relaxed_by_dft": {"cubic_cell_side_angstrom": 10.816, "positions_angstrom": {"Hf": [[5.302, 0.939, 1.686], [6.145, 1.62, 8.874], [7.767, 2.984, 0.915], [7.375, 3.27, 3.966], [1.923, 9.495, 0.971], [7.461, 9.448, 7.931], [9.902, 10.706, 10.799], [1.325, 4.862, 8.638], [2.195, 8.667, 8.415], [5.247, 8.688, 10.11], [6.073, 5.97, 1.271]], "O": [[2.384, 0.504, 0.136], [6.866, 7.117, 5.501], [3.993, 7.872, 8.157], [7.053, 9.622, 3.63], [0.832, 7.837, 1.54], [10.474, 1.965, 6.82], [9.019, 8.145, 2.461], [4.142, 1.747, 9.287], [6.814, 9.702, 6.027], [1.008, 4.575, 6.515], [0.159, 0.949, 9.29], [9.359, 0.335, 3.58], [6.173, 1.924, 0.076], [5.278, 2.748, 4.397], [6.898, 1.832, 2.47], [6.971, 7.746, 0.385], [2.502, 10.766, 4.606], [9.201, 6.515, 9.801], [3.272, 5.125, 8.811], [4.093, 7.26, 4.14], [5.94, 10.383, 9.034], [5.089, 0.266, 3.677], [6.571, 5.37, 8.482], [0.626, 2.503, 1.37], [4.612, 5.577, 6.65], [3.56, 1.789, 2.357], [0.858, 2.232, 4.309], [1.063, 4.924, 10.606], [10.122, 3.824, 8.793], [9.247, 2.776, 2.594], [3.155, 2.322, 5.923], [9.444, 10.139, 5.967], [1.725, 4.705, 2.433], [10.182, 5.653, 2.5], [4.364, 5.433, 2.047], [0.439, 9.036, 4.233], [6.398, 7.932, 8.568], [9.026, 1.674, 10.578], [4.336, 9.19, 5.44], [4.905, 6.629, 10.429], [2.941, 9.17, 2.614], [6.226, 7.484, 2.79], [6.644, 4.554, 5.44], [1.783, 2.808, 8.197], [8.046, 0.73, 8.047], [7.69, 1.731, 5.312], [8.837, 9.4, 9.561], [1.682, 6.96, 3.901], [0.916, 6.915, 8.588], [8.281, 10.412, 1.127], [8.794, 5.285, 7.366], [2.574, 10.604, 8.084], [9.059, 7.958, 7.373], [7.045, 4.483, 2.383], [9.783, 7.062, 5.076], [5.5, 2.742, 7.323], [5.594, 9.856, 1.046], [3.176, 8.845, 10.32], [9.29, 4.241, 0.294], [0.247, 9.269, 7.784], [6.927, 4.66, 10.758], [3.356, 4.465, 4.719], [0.281, 10.765, 1.661], [0.486, 9.123, 10.209], [1.792, 8.311, 6.247], [8.966, 4.424, 4.657], [7.771, 3.003, 8.918]], "Ta": [[5.8, 8.308, 4.581], [10.082, 7.992, 9.057], [2.682, 8.763, 4.488], [1.247, 2.806, 6.195], [3.7, 1.358, 4.171], [7.428, 8.916, 1.798], [8.316, 5.778, 5.702], [10.602, 8.626, 6.012], [10.687, 7.368, 3.016], [9.523, 1.997, 8.535], [10.666, 1.524, 2.854], [3.053, 5.628, 3.359], [4.84, 6.169, 8.473], [8.04, 0.004, 4.898], [8.269, 4.881, 9.278], [0.168, 4.343, 1.282], [2.397, 1.21, 9.228], [4.875, 3.836, 5.965]]}}, "run_times": ["melt and quench on the learned potential PET-MAD-S 1.6 (with VASP's single points, to correct its pressure), 5 runs (96 to 103 atoms): 3,017 to 7,471 s each on 4 vCPUs (AMD EPYC, Intel Xeon).", "r²SCAN+rVV10 relaxation in VASP, 6 runs (96 to 103 atoms): 338 to 2,321 s each on 16 vCPUs (AMD EPYC, Intel Xeon).", "r²SCAN response to a field in VASP, 4 runs (96 to 103 atoms): 864 to 2,999 s each on 16 vCPUs (AMD EPYC, Intel Xeon).", "r²SCAN+rVV10 force constants in VASP, 4 runs (96 to 103 atoms): 497 to 712 s each on 16 vCPUs (AMD EPYC, Intel Xeon).", "r²SCAN+rVV10 elastic constants in VASP, 6 runs (96 to 103 atoms): 759 to 1,683 s each on 16 vCPUs (AMD EPYC, Intel Xeon).", "HSE06 levels in VASP, 4 runs (96 to 103 atoms): 157 to 416 s each on 16 vCPUs (AMD EPYC, Intel Xeon).", "r²SCAN optical spectrum in VASP, 4 runs (96 to 103 atoms): 509 to 1,037 s each on 16 vCPUs (AMD EPYC, Intel Xeon).", "melt and quench on the learned potential PET-MAD-S 1.6 (103 atoms): 3,947 s on 4 vCPUs (Intel Xeon)."]}